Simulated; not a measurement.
{"formula": "Ni13In9", "space_group": "C2/m", "property": "Bader charges", "method": {"name": "r²SCAN, with Bader's analysis of the density", "program": "our DFT code", "known_error": "In our tests on over 100 crystals, our DFT code's and VASP's mean charges of an element differed by 0.01 e in the median, and by about 0.3 e at most, in perchlorates, where our DFT code's match a calculation with all the electrons."}, "notes": ["Sites are numbered by element in the order of the structure's list, and are given only where an element's atoms differ by 0.05 e or more.", "A Bader charge is not an oxidation state: in a salt it's usually smaller, and in an alloy it also counts how the atoms share the space.", "Our own script averages the atoms' charges, and gives any maximum of the density on a bond between two like atoms of a non-metal or metalloid to those atoms.", "Electrons between the atoms, as in an electride, count as an atom's unless the density has a maximum there."], "values": {"mean_charges_e": {"Ni": -0.28, "In": 0.41}, "charges_of_unlike_sites_e": {"Ni1": -0.27, "Ni2": -0.26, "Ni3": -0.31, "Ni4": -0.25, "Ni5": -0.3, "Ni6": -0.3, "In1": 0.32, "In2": 0.4, "In3": 0.45, "In4": 0.42}, "mean_basin_volumes_Å3": {"Ni": 13.1, "In": 16.5}}, "structure": {"cell": {"a": 10.401, "b": 8.354, "c": 8.999, "beta": 125.36}, "sites": [["Ni", "2a", 0, 0, 0], ["Ni", "4f", 0.25, 0.25, 0.5], ["Ni", "4h", 0, 0.264, 0.5], ["Ni", "4i", 0.2601, 0, 0.0199], ["Ni", "4i", 0.4528, 0, 0.6764], ["Ni", "8j", 0.1946, 0.2579, 0.1595], ["In", "2b", 0, 0.5, 0], ["In", "4i", 0.1753, 0, 0.6177], ["In", "4i", 0.2903, 0, 0.3342], ["In", "8j", 0.0414, 0.2115, 0.8097]], "relaxed_in": "r²SCAN", "starting_structure": "a calculated one from the Materials Project"}, "ground_state": {"method": "r²SCAN", "program": "our DFT code", "energy_above_hull_meV_per_atom": 56, "magnetic_order": "none"}, "run_times": {"this_property": ["Our DFT code, r²SCAN single point with Bader charges (22 atoms, 288 k-points): 59 s on 16 vCPUs (AMD EPYC)."]}}